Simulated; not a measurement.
{"formula": "BaBe2CdH8", "space_group": "P-3m1", "property": "refractive index and optical absorption", "method": {"name": "r²SCAN by independent particles, moved to HSE06's gap, without excitons, local fields, phonons or spin–orbit coupling", "program": "dft", "known_error": "In our tests on 54 crystals with direct gaps over 1.2 eV, it missed the refractive index measured below the gap by 3% on average, while Abbe numbers were about a quarter too high, and absorption near the edge was often only half the measured."}, "notes": ["Coordinates of k are in the reciprocal axes of the conventional cell.", "The remaining notes are on the crystal's structure and ground state.", "The gap in r²SCAN is typically 20 to 30% too narrow, by our tests."], "values": {"refractive_index_at_long_wavelengths": 1.84, "electronic_permittivity": 3.38, "refractive_index_at_589_nm": 1.89, "refractive_index_at_589_nm_by_polarisation": {"across c": 1.87, "along c": 1.91}, "birefringence_at_long_wavelengths": 0.039, "birefringence_at_589_nm": 0.041, "abbe_number": 24, "onset_of_direct_absorption_at_1_per_μm_eV": 4.75, "onset_above_band_gap_eV": 0.17, "onset_of_direct_absorption_at_10_per_μm_eV": 5.26, "direct_absorption_at_589_nm_per_μm": 0, "efficiency_of_an_ideal_solar_cell_0.5_μm_thick_by_direct_absorption_percent": 0.0}, "structure": {"cell": {"a": 4.905, "c": 7.23}, "sites": [["Ba", "1a", 0, 0, 0], ["Be", "2d", "1/3", "2/3", 0.2566], ["Cd", "1b", 0, 0, 0.5], ["H", "2d", "1/3", "2/3", 0.0561], ["H", "6i", 0.1724, 0.8276, 0.3166]], "relaxed_in": "r²SCAN", "starting_structure": "a calculated one from the Alexandria database"}, "ground_state": {"method": "r²SCAN", "program": "dft", "energy_above_hull_meV_per_atom": 84, "magnetic_order": "none"}, "notes_on_the_results": {"notes": ["Every transition is moved up by 0.71 eV, which makes the least direct gap 4.60 eV, as in HSE06. The band gap in HSE06 is 4.58 eV, and without phonons nothing is absorbed between the two.", "The transition across r²SCAN's least direct gap, at a point near k = (0.11, 0.11, 0.5), is forbidden or nearly so: its Kane energy 2|p|²/m is under 0.01 eV. The first transition at that point whose mean Kane energy is 1 eV or more lies 1.02 eV higher.", "Some polarisation reaches 1 per μm at 4.63 eV, and at 4.84 eV all of them do, a spread of 0.21 eV. By axis, it is first reached at 4.63 eV across c and 4.84 eV along c.", "Up to 12 eV, the mean ε₂, smoothed by 0.1 eV, has peaks of 6.7 at 6.6 eV, 5.1 at 7.8 eV and 3.1 at 9.5 eV.", "The onsets share the error of HSE06's gap. In our tests on crystals other than halides to which it gave 4 to 6 eV, HSE06 missed 14 measured band gaps by 0.4 eV on average, nearly always too narrow, and 28 edges of absorption by as much, either way."]}, "run_times": {"this_property": ["HSE06 single point with band energies (12 atoms, 36 k-points, bands at 6 k-points): 12 s on 16 vCPUs (Intel Xeon).", "r²SCAN single point with independent-particle optics (12 atoms, 144 k-points, 61 bands, k·p interpolation between the k-points): 49 s on 4 vCPUs (Intel Xeon).", "r²SCAN single point with independent-particle optics (12 atoms, 144 k-points, 1 k-point for the optics, 26 empty bands): 8 s on 4 vCPUs (Intel Xeon).", "Together these used 7.0 vCPU-minutes."]}}